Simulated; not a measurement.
{"formula": "La2YMgN", "space_group": "P4/mmm", "property": "electric field gradients and quadrupole couplings", "method": {"name": "r²SCAN+rVV10", "program": "dft", "known_error": "In our tests on 74 crystals, 83 quadrupole couplings of various elements lay typically 10% from the measured ones, and within 25% four times in five, though small ones can be far off."}, "notes": ["The gradients are for atoms at rest. Vzz is the tensor's principal value of largest size. A coupling is the size of eQVzz/h, for the isotope's tabulated quadrupole moment Q (Stone, IAEA, INDC(NDS)-0833, 2021)."], "caution": "Some of these results are doubtful; see the notes after them.", "values": {"sites": {"La": {"Vzz_1e21_V_per_m2": -23.3, "asymmetry": 0.14, "isotope": "139La", "quadrupole_coupling_size_MHz": 116, "highest_NQR_line_MHz": 24.8}, "Y": {"Vzz_1e21_V_per_m2": -21.8, "asymmetry": 0.0}, "Mg": {"Vzz_1e21_V_per_m2": 0.83, "asymmetry": 0.0, "isotope": "25Mg", "quadrupole_coupling_size_MHz": 4.01, "highest_NQR_line_MHz": 1.2}, "N": {"Vzz_1e21_V_per_m2": -0.38, "asymmetry": 0.0, "Vzz_axis": "along c (towards a neighbouring Y)", "isotope": "14N", "quadrupole_coupling_size_MHz": 0.19, "highest_NQR_line_MHz": 0.142}}}, "structure": {"cell": {"a": 5.226, "c": 4.77}, "sites": [["La", "2e", 0, 0.5, 0.5], ["Y", "1a", 0, 0, 0], ["Mg", "1c", 0.5, 0.5, 0], ["N", "1b", 0, 0, 0.5]], "relaxed_in": "r²SCAN+rVV10", "starting_structure": "a calculated one from the Alexandria database"}, "ground_state": {"method": "r²SCAN+rVV10", "program": "dft", "energy_above_hull_meV_per_atom": 108, "magnetic_order": "none"}, "notes_on_the_results": {"notes": ["By Löwdin's projections, N's p orbital along the axis of Vzz holds 1.42 electrons, and the two across it 1.38 each on average. These counts move charge from anions to cations, so they compare only between sites with like neighbours, and to about 0.03 electron. In our tests an imbalance of under 0.2 electron followed the gradient poorly.", "At La, Y and Mg, a coarser mesh of k-points may change the gradient by up to a quarter, or by 0.04 × 10²¹ V/m² where it is small."]}, "run_times": {"this_property": ["r²SCAN+rVV10 single point with electric field gradients (5 atoms, 2,904 k-points): 11 s on 16 vCPUs (Intel Xeon).", "r²SCAN+rVV10 single point with electric field gradients (5 atoms, 1,400 k-points): 22 s on 4 vCPUs (Intel Xeon).", "r²SCAN+rVV10 single point (5 atoms, 686 k-points): 23 s on 4 vCPUs (Intel Xeon).", "Together these used 5.9 vCPU-minutes."]}}